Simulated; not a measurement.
{"material": "amorphous Fe₇₇B₁₄P₉", "nominal_atomic_percent": {"B": 14.0, "Fe": 77.0, "P": 9.0}, "how_its_cells_were_made": "The learned potential PET-OMat-S 1.0 cooled 4 melts of about 100 atoms (starting temperature 2400 to 2700 K) at 65 to 73 K/ps, with its pressure corrected to DFT's, to 45% of their starting temperature, and then to 300 K in a few ps. VASP, in r²SCAN at one k-point, with collinear spin from a ferromagnetic start, then relaxed each glass's atoms and volume at 0 K. So fast a quench leaves more disorder than a real glass has, and the composition may really crystallise or unmix.", "cell": "Number 4 of 4. One cell's values scatter about the glass's.", "atoms_in_the_cell": {"B": 15, "Fe": 79, "P": 9}, "structure": {"method": "A learned potential's quench, relaxed in r²SCAN by VASP.", "cubic_cell_side_angstrom": 10.413, "positions_angstrom": {"B": [[4.31, 3.71, 3.27], [5.2, 5.98, 0.99], [7.98, 0.74, 1.92], [1.39, 2.4, 4.65], [2.04, 0.1, 9.52], [2.37, 5.28, 1.13], [3.51, 6.87, 8.97], [6.98, 6.87, 3.96], [3.54, 3.48, 8.4], [8.31, 5.76, 9.79], [3.57, 6.48, 6.36], [1.28, 2.24, 0.9], [10.21, 2.68, 10.38], [4.65, 0.51, 9.84], [0.64, 3.6, 7.52]], "Fe": [[8.77, 9.89, 8.92], [7.21, 7.61, 8.7], [2.49, 5.09, 7.61], [1.04, 4.43, 5.56], [2.28, 7.51, 7.52], [5.48, 7.48, 2.38], [9.75, 6.1, 0.91], [9.78, 1.99, 1.97], [1.7, 2.95, 9.33], [8.14, 5.78, 7.68], [7.27, 3.62, 8.21], [8.41, 1.36, 0.01], [1.4, 6.87, 2.09], [4.86, 6.65, 4.82], [1.5, 6.17, 9.77], [4.97, 2.92, 6.98], [0.61, 9.38, 6.41], [2.15, 6.43, 4.75], [0.62, 4.17, 1.26], [9.39, 2.21, 8.44], [5.79, 2.53, 4.45], [8.58, 3.96, 0.46], [6.99, 9.64, 6.99], [0.92, 0.87, 7.94], [4.56, 2.66, 9.92], [3.44, 2.26, 4.46], [3.04, 3.34, 1.38], [6.88, 7.17, 6.13], [9.58, 7.27, 9.25], [4.91, 8.11, 7.38], [8.4, 5.0, 2.73], [9.49, 7.51, 2.97], [2.19, 0.56, 5.47], [5.29, 7.37, 9.9], [8.28, 1.31, 3.95], [7.53, 1.97, 6.4], [6.55, 4.6, 6.05], [7.36, 6.57, 1.16], [0.0, 0.6, 4.37], [3.44, 1.23, 8.34], [6.12, 0.98, 0.75], [8.58, 9.16, 4.76], [6.16, 4.91, 3.68], [3.02, 0.96, 0.64], [9.68, 9.97, 2.29], [3.29, 8.61, 5.47], [3.84, 5.59, 2.59], [10.09, 4.61, 9.1], [2.41, 2.73, 6.71], [3.34, 7.21, 0.74], [0.24, 6.17, 7.16], [8.75, 5.92, 5.02], [4.68, 9.48, 1.19], [1.22, 9.01, 3.8], [4.62, 1.77, 2.35], [0.88, 8.89, 9.0], [3.68, 10.29, 3.48], [6.36, 5.18, 9.82], [6.29, 1.41, 8.51], [3.51, 9.08, 9.45], [2.0, 9.31, 1.3], [4.63, 0.44, 6.29], [5.48, 4.02, 1.48], [0.01, 2.09, 6.13], [7.8, 9.25, 0.67], [0.3, 0.5, 0.1], [1.65, 1.25, 2.75], [7.28, 2.71, 2.32], [6.08, 9.59, 9.3], [6.32, 10.4, 2.88], [9.01, 8.13, 7.0], [5.09, 5.63, 7.7], [2.09, 4.07, 3.42], [9.16, 4.03, 6.58], [5.7, 8.79, 4.7], [3.34, 7.97, 3.13], [3.91, 4.54, 5.33], [3.79, 5.03, 9.96], [10.03, 3.3, 3.89]], "P": [[9.15, 0.29, 6.83], [10.38, 8.34, 0.74], [0.07, 7.53, 5.21], [7.46, 8.43, 2.81], [0.18, 5.4, 3.28], [6.57, 0.4, 5.07], [7.92, 3.53, 4.57], [2.71, 9.73, 7.39], [6.73, 2.95, 10.32]]}}, "density": {"method": "The volume that VASP's r²SCAN gave after the learned potential's quench.", "known_error": "Against 31 measured amorphous metals it was 3% high on average, and its root-mean-square error in a change was 9%.", "g_per_cm3": 7.14}}